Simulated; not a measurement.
{"formula": "La5Ni2Al3", "space_group": "Cmcm", "property": "plasma frequency and Fermi velocity", "method": {"name": "r²SCAN", "program": "The DFT code and BoltzTraP2 26.3.1", "known_error": "In our tests on 28 metals, its plasma frequencies missed the measured ones by 13% in the median and were mostly too high, most of all in the magnets Fe and FeSn, at 1.7 and 2.6 times the measured."}, "notes": ["BoltzTraP2 interpolated the bands from 540 irreducible k-points. The sums over the Fermi surface are at 300 K, without spin–orbit coupling. The plasma frequency is Drude's, unscreened. All electrons are taken to have one mean free path λ, which isn't calculated. Correlations that make electrons heavier are left out."], "values": {"plasma_frequency_eV": 1.92, "rms_fermi_velocity_1e5_m_per_s": 2.02, "resistivity_times_mean_free_path_1e-16_ohm_m2": 29.0, "lowest_plasma_frequency_eV": 1.75, "highest_plasma_frequency_eV": 2.12, "resistivity_times_mean_free_path_along_best_axis_1e-16_ohm_m2": 24.2, "resistivity_times_mean_free_path_along_worst_axis_1e-16_ohm_m2": 35.4}, "structure": {"cell": {"a": 14.283, "b": 6.885, "c": 10.439}, "sites": [["La", "4c", 0, 0.1051, 0.25], ["La", "8e", 0.3751, 0, 0], ["La", "8g", 0.2168, 0.7552, 0.25], ["Ni", "8f", 0, 0.1699, 0.5606], ["Al", "4c", 0, 0.6209, 0.25], ["Al", "8e", 0.1459, 0, 0]], "relaxed_in": "r²SCAN", "starting_structure": "a calculated one from the Materials Project"}, "ground_state": {"method": "r²SCAN", "program": "dft", "energy_above_hull_meV_per_atom": 3, "magnetic_order": "none"}, "notes_on_the_results": {"notes": ["The plasma frequency is 2.12 eV along c, 1.88 along a and 1.75 along b, with a root mean square of 1.92.", "The resistivity times λ is 24.2 × 10⁻¹⁶ Ω m² along c, 29.5 along a and 35.4 along b, with a harmonic mean of 29.0."]}, "run_times": {"this_property": ["r²SCAN single point with band energies, 7 runs (20 atoms, 96 k-points): from 21 s (bands at 40 k-points) to 91 s (bands at 540 k-points) on 16 vCPUs (AMD EPYC), summing to 6.2 min.", "BoltzTraP2, band interpolation and Boltzmann transport, 4 runs (20 atoms, 12 bands): from 3 s (90 irreducible k-points) to 5 s (540 irreducible k-points) on 4 vCPUs (Intel Xeon), summing to 15 s.", "Together these used 1.7 vCPU-hours."]}}